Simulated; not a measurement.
{"series": "H that leaves one passivated site, to end in a nearby bond (at H108, a dangling bond on Si, backed by two Si and one O) in a stack of HfSiO₄ on Si(001), by the charge", "what_changes": "the charge", "about": "These values are gathered from the members' own records, and the series may have further members that aren't given here. A pair of members is compared in the methods that have both. The methods disagree on it if two put it in opposite orders, each by more than any stated margin, and it's otherwise too close to tell if one is within that margin. Signs are counted likewise. A percentage is null where the mean size is within the margin. Agreement between methods doesn't show that they're right.", "quantities": [{"quantity": "the reverse barrier, in eV", "methods_and_checks": [{"for": ["no added charge"], "about": "Plane-wave PAW DFT, with waves that fade out about a cutoff of 510 eV and end at 561, the one k-point (¼, ¼, ¼) and 0.01 eV of Gaussian smearing. A learned potential proposed each route, and r²SCAN and HSE06 each relaxed its ends and its elastic band, unless a member's note says otherwise. The other hybrids are single points on HSE06's path, and the other functionals on r²SCAN's. Each member has its own lowest route, so the partner atoms can differ, as well as what the series changes. A route has a start and an end. Each is this route's own local minimum, with the reactants or the products side by side, and their lowest form can lie well under it. Against 10 measured activation energies of H₂'s reaction with dangling bonds and of the H's loss, with zero-point terms, HSE06 was 0.35 eV off on average (16% of their size). That missed our marks, but beat predicting no change between like cases. The others' mean misses were: HISS 0.36 eV (17%), r²SCAN 0.39 eV (18%). At the Si and Ge of a channel, its barriers counted from H₂ in the gas were on average 0.33 eV too low (21%), and its energies to free an H atom 0.48 eV too high (18%). Some of the measured barriers count from H₂ dissolved in the oxide, which could move that first error by 0.1 eV (6%) either way. Those are all in Si, SiGe, SiC or SiO₂, and no other material's, passivant's or step's energy was checked."}, {"for": ["+1"], "about": "Plane-wave PAW DFT, with waves that fade out about a cutoff of 510 eV and end at 561, the one k-point (¼, ¼, ¼) and 0.01 eV of Gaussian smearing. A learned potential proposed each route, and r²SCAN and HSE06 each relaxed its ends and its elastic band, unless a member's note says otherwise. The other hybrids are single points on HSE06's path, and the other functionals on r²SCAN's. Each member has its own lowest route, so the partner atoms can differ, as well as what the series changes. A route has a start and an end. Each is this route's own local minimum, with the reactants or the products side by side, and their lowest form can lie well under it. Against 10 measured activation energies of H₂'s reaction with dangling bonds and of the H's loss, with zero-point terms, HSE06 was 0.35 eV off on average (16% of their size). That missed our marks, but beat predicting no change between like cases. The others' mean misses were: HISS 0.36 eV (17%), r²SCAN 0.39 eV (18%). At the Si and Ge of a channel, its barriers counted from H₂ in the gas were on average 0.33 eV too low (21%), and its energies to free an H atom 0.48 eV too high (18%). Some of the measured barriers count from H₂ dissolved in the oxide, which could move that first error by 0.1 eV (6%) either way. Those are all in Si, SiGe, SiC or SiO₂, and no other material's, passivant's or step's energy was checked. "}], "members": [{"member": "no added charge", "note": "It breaks Si94–Si102 and Si97–H235. It forms Si94–H235 and Si102–H235.", "HSE06": 0.84, "HISS": 0.93, "r²SCAN": 0.84, "RPBE": 0.78}, {"member": "+1", "note": "It breaks Si94–Si102 and Si97–H235. It forms Si94–H235 and Si102–H235.", "HSE06": 0.79, "HISS": 0.9, "r²SCAN": 0.8}], "agreement": {"margin": 0.05, "all methods": {"on_each_member's_sign": {"agree": 2, "disagree": 0}, "on_each_pair's_order": {"agree": 0, "disagree": 0, "too_close_to_tell": 1}}, "HISS against HSE06": {"on_each_member's_sign": {"agree": 2, "disagree": 0}, "on_each_pair's_order": {"agree": 0, "disagree": 0, "too_close_to_tell": 1}, "mean_difference": 0.1, "mean_absolute_difference_as_percent_of_the_mean_size": 12.3, "mean_absolute_difference_in_changes_between_members_as_percent_of_their_mean_size": null}, "r²SCAN against HSE06": {"on_each_member's_sign": {"agree": 2, "disagree": 0}, "on_each_pair's_order": {"agree": 0, "disagree": 0, "too_close_to_tell": 1}, "mean_difference": 0.005, "mean_absolute_difference_as_percent_of_the_mean_size": 0.6, "mean_absolute_difference_in_changes_between_members_as_percent_of_their_mean_size": null}}}, {"quantity": "the top's height over the separated reactants, with the site neutral, any molecule in the gas and any carrier at the band edge of Si, in eV", "methods_and_checks": [{"for": ["no added charge"], "about": "Plane-wave PAW DFT, with waves that fade out about a cutoff of 510 eV and end at 561, the one k-point (¼, ¼, ¼) and 0.01 eV of Gaussian smearing. A learned potential proposed each route, and r²SCAN and HSE06 each relaxed its ends and its elastic band, unless a member's note says otherwise. The other hybrids are single points on HSE06's path, and the other functionals on r²SCAN's. Each member has its own lowest route, so the partner atoms can differ, as well as what the series changes. A route has a start and an end. Each is this route's own local minimum, with the reactants or the products side by side, and their lowest form can lie well under it. Against 10 measured activation energies of H₂'s reaction with dangling bonds and of the H's loss, with zero-point terms, HSE06 was 0.35 eV off on average (16% of their size). That missed our marks, but beat predicting no change between like cases. The others' mean misses were: HISS 0.36 eV (17%), r²SCAN 0.39 eV (18%). At the Si and Ge of a channel, its barriers counted from H₂ in the gas were on average 0.33 eV too low (21%), and its energies to free an H atom 0.48 eV too high (18%). Some of the measured barriers count from H₂ dissolved in the oxide, which could move that first error by 0.1 eV (6%) either way. Those are all in Si, SiGe, SiC or SiO₂, and no other material's, passivant's or step's energy was checked."}, {"for": ["+1"], "about": "Plane-wave PAW DFT, with waves that fade out about a cutoff of 510 eV and end at 561, the one k-point (¼, ¼, ¼) and 0.01 eV of Gaussian smearing. A learned potential proposed each route, and r²SCAN and HSE06 each relaxed its ends and its elastic band, unless a member's note says otherwise. The other hybrids are single points on HSE06's path, and the other functionals on r²SCAN's. Each member has its own lowest route, so the partner atoms can differ, as well as what the series changes. A route has a start and an end. Each is this route's own local minimum, with the reactants or the products side by side, and their lowest form can lie well under it. Against 10 measured activation energies of H₂'s reaction with dangling bonds and of the H's loss, with zero-point terms, HSE06 was 0.35 eV off on average (16% of their size). That missed our marks, but beat predicting no change between like cases. The others' mean misses were: HISS 0.36 eV (17%), r²SCAN 0.39 eV (18%). At the Si and Ge of a channel, its barriers counted from H₂ in the gas were on average 0.33 eV too low (21%), and its energies to free an H atom 0.48 eV too high (18%). Some of the measured barriers count from H₂ dissolved in the oxide, which could move that first error by 0.1 eV (6%) either way. Those are all in Si, SiGe, SiC or SiO₂, and no other material's, passivant's or step's energy was checked. "}], "members": [{"member": "no added charge", "note": "It breaks Si94–Si102 and Si97–H235. It forms Si94–H235 and Si102–H235.", "HSE06": 2.89, "HISS": 3.15, "r²SCAN": 2.81, "RPBE": 2.66}, {"member": "+1", "note": "It breaks Si94–Si102 and Si97–H235. It forms Si94–H235 and Si102–H235.", "HSE06": 2.41, "HISS": 2.4, "r²SCAN": 2.57}], "agreement": {"margin": 0.05, "all methods": {"on_each_member's_sign": {"agree": 2, "disagree": 0}, "on_each_pair's_order": {"agree": 1, "disagree": 0}}, "HISS against HSE06": {"on_each_member's_sign": {"agree": 2, "disagree": 0}, "on_each_pair's_order": {"agree": 1, "disagree": 0}, "mean_difference": 0.125, "mean_absolute_difference_as_percent_of_the_mean_size": 5.1, "mean_absolute_difference_in_changes_between_members_as_percent_of_their_mean_size": 56.2}, "r²SCAN against HSE06": {"on_each_member's_sign": {"agree": 2, "disagree": 0}, "on_each_pair's_order": {"agree": 1, "disagree": 0}, "mean_difference": 0.04, "mean_absolute_difference_as_percent_of_the_mean_size": 4.5, "mean_absolute_difference_in_changes_between_members_as_percent_of_their_mean_size": 50.0}}}]}